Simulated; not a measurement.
{"formula": "Sr2MnPd3As4", "space_group": "P-4m2", "property": "magnetic ground state among collinear orders", "method": {"name": "r²SCAN", "program": "dft", "known_error": "On metals of V to Ni other than oxides and halides in our tests, it told rightly whether a magnet has a net moment or is an antiferromagnet in 82 of 96, made strong magnets' net moments 14% too large on average, and gave moments to 13 of 22 that have no magnetic order. Its competing phases and elements may have used any of our builds. Put on one zero, their energies agreed within 0.13 meV per atom in nine of ten, but about one magnetic run in fifty ended in another state."}, "notes": ["The moments are spins alone, and a site's is that within a sphere whose radius is about 0.4 of its atom's shortest bond.", "A label such as Pd1 counts that element's sites, in the structure's order.", "Plain r²SCAN's moments in the antiferromagnetic metals that we tested were about right where the measured ones are large, but 1 to 2 μB too high where those are about 2 μB or less. Plain r²SCAN also gives moments, small or large, to many metals that have no magnetic order."], "caution": "Some of these results are doubtful; see the notes after them.", "values": {"magnetic_order": "antiferromagnetic", "kind_of_order_is_decided_in_this_method": true, "net_moment_μB_per_formula_unit": 0.0, "site_moments_μB": {"Mn": [4.02, -4.02], "Pd1": [0.04, -0.04], "As3": [0.08, -0.08]}, "list_of_orders": [{"order": "the ground state's order (spins opposed in none of the Mn–Mn pairs at 4.41 Å and all at 10.39 Å)", "energy_meV_per_magnetic_atom": -14.2}, {"order": "parallel spins", "energy_meV_per_magnetic_atom": 0}, {"order": "spins opposed in half of the Mn–Mn pairs at 4.41 Å and none at 10.39 Å", "energy_meV_per_magnetic_atom": 20}, {"order": "spins opposed in half of the Mn–Mn pairs at 4.41 Å and all at 10.39 Å", "energy_meV_per_magnetic_atom": 28}, {"order": "spins opposed in all of the Mn–Mn pairs at 4.41 Å and none at 10.39 Å", "energy_meV_per_magnetic_atom": 59}]}, "structure": {"cell": {"a": 4.406, "c": 10.39}, "sites": [["Sr", "2g", 0, 0.5, 0.257], ["Mn", "1a", 0, 0, 0], ["Pd", "1b", 0.5, 0.5, 0], ["Pd", "2g", 0, 0.5, 0.6188], ["As", "1c", 0.5, 0.5, 0.5], ["As", "1d", 0, 0, 0.5], ["As", "2g", 0, 0.5, 0.8651]], "relaxed_in": "r²SCAN", "starting_structure": "a calculated one from the Alexandria database"}, "ground_state": {"method": "r²SCAN", "program": "dft", "energy_above_hull_meV_per_atom": 20}, "notes_on_the_results": {"notes": ["By their coarse meshes of k-points, the list's energies can be several meV off.", "Spins are parallel out to 9.85 Å, and opposed in all of the Mn–Mn pairs at 10.39 Å and in all at 11.29 Å. The spins form alternating (001) layers, 10.4 Å apart.", "This is the lowest state found from six collinear starts. The list's distances and energies, per Mn, are from rougher runs with fewer k-points, on the structure relaxed from parallel spins. With the full k-points, and relaxed only where that promised a gain, this state lies 14.5 meV per Mn below parallel spins. Relaxing this order promised next to no gain, so its structure is the one to which the parallel start relaxed. The list leaves out further states, from +71 up."]}}